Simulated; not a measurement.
{"formula": "TiRuRhGa", "space_group": "F-43m", "property": "electronic permittivity and Born charges", "method": {"name": "HSE06 perturbation theory, with the ions held, on the structure from r²SCAN", "program": "dft", "known_error": "In our tests of HSE06 on 19 crystals without moments, the electronic permittivity was typically 2% from the measured one, and at worst 35% too low."}, "notes": ["HSE06, or a U, can also open a gap in a crystal that is really a metal, and an insulator's response then doesn't apply to it.", "The structure's stability wasn't tested in HSE06."], "caution": "Some of these results are doubtful; see the notes after them.", "values": {"electronic_permittivity": null, "refractive_index": null, "principal_refractive_indices": null, "birefringence": null, "reflectance_below_the_gap": null, "electronic_polarisability_Å3_per_formula_unit": null, "electronic_permittivity_tensor": null, "born_charges_e": null}, "structure": {"cell": {"a": 6.054}, "sites": [["Ti", "4a", 0, 0, 0], ["Ru", "4c", 0.25, 0.25, 0.25], ["Rh", "4d", 0.75, 0.75, 0.75], ["Ga", "4b", 0.5, 0.5, 0.5]], "relaxed_in": "r²SCAN", "starting_structure": "a calculated one from the Alexandria database"}, "ground_state": {"method": "r²SCAN", "program": "dft", "energy_above_hull_meV_per_atom": 0, "magnetic_order": "none"}, "notes_on_the_results": {"notes": ["The numbers that follow are only as calculated, and are too unsure to count as results. In HSE06 the least direct gap is under our limit of 0.3 eV, below which the response to a field may not be converged.", "Electronic permittivity ε∞, with the ions held: 48.37. Well below the gap and above the vibrations, the mean gives a refractive index of 6.955.", "Born charges in e, as means over directions: Ti +5.98, Ru −4.52, Rh −4.41, Ga +2.94.", "The crystal has no gap in r²SCAN, and a separate run found one of 0.11 eV in HSE06. In our tests on eight semiconductors of Ru or Ir, HSE06's gaps were 0.3 eV wider than measured on average, and r²SCAN's were the nearer in six.", "Where the gap without exact exchange is narrow or closed, as it is here, HSE06's electronic permittivity can be far off."]}, "run_times": {"this_property": ["HSE06 single point (4 atoms, 5×5×5 k-mesh): 7 s on 16 vCPUs (Intel Xeon).", "HSE06 DFPT permittivity and Born charges with their ground state (4 atoms, 5×5×5 k-mesh, 12×12×12 non-uniform k-mesh for the field's response in a reduced basis, 4×4×4 k-mesh for the exact exchange in that response): 1.9 min on 16 vCPUs (AMD EPYC).", "Together these used 33 vCPU-minutes."]}}